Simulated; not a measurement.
{"series": "La in place of the oxide's cation, in a stack of monoclinic HfO₂(010) between Pt(111) electrodes, by its depth", "what_changes": "its depth", "about": "These values are gathered from the members' own records, and the series may have further members that aren't given here. A pair of members is compared in the methods that have both. The methods disagree on it if two put it in opposite orders, each by more than any stated margin, and it's otherwise too close to tell if one is within that margin. Signs are counted likewise. A percentage is null where the mean size is within the margin. Agreement between methods doesn't show that they're right.", "quantities": [{"quantity": "the formation energy at the electrode's Fermi level, with atoms from their elements, in eV", "methods_and_checks": ["Plane-wave PAW DFT, with waves that fade out about a cutoff of 510 eV and end at 561, a shifted 2×2×1 k-mesh and 0.2 eV of Gaussian smearing, extrapolated to none. The meta-GGA r²SCAN relaxed all the atoms, and so did the screened hybrid HSE06 for a defect that was put over 3.5 Å into the oxide. The other values, with the meta-GGA LAK's and the GGA PBEsol's, are single points on r²SCAN's structures. Each functional's last run had a search for lower electronic states, and a free spin unless a note says otherwise. A hybrid gives the oxide the widest gap of these, and is the least suited to the metal. Against 10 measured barriers for electrons, in stacks with stoichiometric interfaces, HSE06 was 1.34 eV off on average (42% of their size), mostly too low. That failed our check, as it did no better between like cases than predicting no change. Against 8 measured barriers for electrons, in stacks with oxidised interfaces, HSE06 was 0.80 eV off on average (25% of their size), mostly too low. That failed our check, as it did no better between like cases than predicting no change. A defect's shift of the barrier had the measured sign in 9 of 9 cases in HSE06, as a median over sites, though 7 of those medians were under 0.1 eV. No formation energy or size of a shift was checked. The cell is neutral, so any charge on the defect comes from the electrodes, whose Fermi level sets it. Every value is for this cell's 9.4 × 10¹³ defects per cm², with no correction to a lone defect. Inside the oxide that density favours smaller charges, lowers a positive defect's levels and raises a negative one's. No value has vibrations or temperature."], "members": [{"member": "2.3 Å from the electrode's outer plane at interface 1, where Hf91 had seven O", "note": "In r²SCAN O87 has left its site, 1.9 Å from the electrode's outer plane at interface 1, for a place 2.6 Å away and 1.8 Å from the electrode's outer plane at interface 1. O81 also moved by over 1.7 Å. So the values are of the defect together with that rearrangement. With a free spin HSE06 makes a false magnet of this electrode (0.34 μB on its average atom), so its values here have no spin. With a free spin LAK makes a false magnet of this electrode (0.29 μB on its average atom), so its values here have no spin.", "HSE06": -0.18, "LAK": 0.53, "r²SCAN": 0.03, "PBEsol": -0.2}, {"member": "10.5 Å from the electrode's outer plane at interface 2, in the monoclinic HfO₂, where Hf167 had seven O", "note": "Its charge state is −1 in HSE06, LAK and r²SCAN. With a free spin HSE06 makes a false magnet of this electrode (0.34 μB on its average atom), so its values here have no spin. With a free spin LAK makes a false magnet of this electrode (0.29 μB on its average atom), so its values here have no spin.", "HSE06": 2.19, "LAK": 2.69, "r²SCAN": 2.19}], "agreement": {"margin": 0.05, "all methods": {"on_each_member's_sign": {"agree": 1, "disagree": 1}, "on_each_pair's_order": {"agree": 1, "disagree": 0}}, "LAK against HSE06": {"on_each_member's_sign": {"agree": 1, "disagree": 1}, "on_each_pair's_order": {"agree": 1, "disagree": 0}, "mean_difference": 0.605, "mean_absolute_difference_as_percent_of_the_mean_size": 51.1, "mean_absolute_difference_in_changes_between_members_as_percent_of_their_mean_size": 8.9}, "r²SCAN against HSE06": {"on_each_member's_sign": {"agree": 1, "disagree": 0, "too_close_to_tell": 1}, "on_each_pair's_order": {"agree": 1, "disagree": 0}, "mean_difference": 0.105, "mean_absolute_difference_as_percent_of_the_mean_size": 8.9, "mean_absolute_difference_in_changes_between_members_as_percent_of_their_mean_size": 8.9}}}]}